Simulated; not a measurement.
{"formula": "Ag2HgSiS4", "space_group": "Pmn2_1", "property": "point defect", "of": {"defect": "F on S's site", "site": ["S", "2a", 0, 0.3913, 0.8726]}, "method": {"name": "HSE06 supercell at one k-point, with the atoms held where r²SCAN left them after a search in PBEsol, and corrected for its size", "program": "VASP 6.6.1, with our DFT code for the band gap and the permittivities, and pydefect 0.10.1 for the correction"}, "notes": ["VASP then ran HSE06 on four of the defect's structures and on the perfect cell, with the atoms held. Those are the states that were stable in r²SCAN or might become so, and the hybrid hasn't tested any other charge. The valence-band top is the perfect cell's highest level, moved by r²SCAN's step from its k-point to the true top, and the gap of 1.7 eV is HSE06's by our DFT code. These values leave out spin–orbit coupling, which hardly changes the ground state's gap.", "Only the nearest neighbours are listed, so longer bonds may be left out.", "The remaining notes are on the crystal's structure and ground state.", "r²SCAN puts Cu's and Ag's filled d levels too high, so such a compound's gap is typically 0.6 to 1.1 eV too narrow, and can close."], "structure": {"cell": {"a": 7.665, "b": 7.04, "c": 6.636}, "sites": [["Ag", "4b", 0.2412, 0.1707, 0], ["Hg", "2a", 0, 0.3673, 0.4858], ["Si", "2a", 0, 0.6756, 0.9825], ["S", "2a", 0, 0.3913, 0.8726], ["S", "2a", 0, 0.6852, 0.3037], ["S", "4b", 0.2252, 0.827, 0.8778]], "relaxed_in": "r²SCAN", "starting_structure": "a guess, made by putting other elements into another crystal's structure, and relaxing or resizing it with learned potentials"}, "values": {"host_band_gap_eV": 1.65, "stable_charges": [1, -1], "transition_levels": [{"charges": "+1/-1", "above_valence_band_eV": 1.25, "below_conduction_band_eV": 0.41}]}, "ground_state": {"method": "r²SCAN", "program": "our DFT code", "energy_above_hull_meV_per_atom": 0, "magnetic_order": "none"}, "notes_on_the_results": {"notes": ["Charges from +1 to −1 were calculated, in a supercell of 48 atoms whose images lie 9.7 Å apart. There, at one mean-value k-point, away from Γ, VASP relaxed 14 defect structures with PBEsol, and then, with r²SCAN, the best at each charge that the defect held. A relaxation stops, often at its first step in the second functional, once it is predicted to gain under 4 meV more in the first or 8 meV in the second, and that gain is counted. One that runs out of steps may have up to 50 meV left. The size correction (after Kumagai and Oba) uses a static permittivity of 9.7 to 16.7 by axis. Of three sites it is on the one that is lowest at a charge of +1, by 0.08 and 0.10 eV in PBEsol. Its other charges were started only there, and on another site its levels may differ.", "As the Fermi level rises through the gap, the defect's charge goes from +1 to −1. (+1/−1) lies 1.25 eV above the valence-band top and 0.41 eV below the conduction-band bottom. It takes more than one electron at once (negative U), and there the charge 0 lies 0.39 eV higher by a hydrogen-like estimate.", "Counting from the valence-band top, the study from r²SCAN's energies, in the same gap, has (+1/−1) at 1.03 eV.", "At a charge of +1, it has 1 Si at 1.61 Å, where S had 1 Si at 2.13 Å, 2 Ag at 2.56 Å and 1 Hg at 2.57 Å (of which 2 Ag are now 3.57 Å away and 1 Hg is now 3.72 Å away), and lies 0.7 Å off the site. At a charge of −1, it has 1 Si at 1.61 Å, where S had 1 Si at 2.13 Å, 2 Ag at 2.56 Å and 1 Hg at 2.57 Å (of which 2 Ag are now 2.91 to 2.96 Å away and 1 Hg is now 2.90 Å away), and lies 0.9 Å off the site, and one Hg atom has moved 1.6 Å off its site."], "on_the_method": {"known_error": "Twenty donors' levels were 0.13 eV from measured ones on average, but the eight deeper than 0.1 eV were 0.3 off and the worst 1.2."}}, "run_times": {"this_property": ["Our DFT code, r²SCAN single point (16 atoms, 36 k-points): 14 s on 4 vCPUs (AMD EPYC).", "Our DFT code, HSE06 single point (16 atoms, 54 k-points): 2.8 min on 16 vCPUs (AMD EPYC).", "Our DFT code, r²SCAN single point with band energies (16 atoms, 54 k-points, bands at 4 k-points): 20 s on 4 vCPUs (AMD EPYC).", "Our DFT code, r²SCAN DFPT Γ-point phonons, permittivity and Born charges with their ground state (16 atoms, 72 k-points, 294-point k-mesh for the density and further k-points of its own for the field's response): 4.0 min on 16 vCPUs (AMD EPYC).", "Our DFT code, r²SCAN DFPT Γ-point phonons with their ground state (16 atoms, 250 k-points): 3.8 min on 16 vCPUs (AMD EPYC).", "pydefect, finite-size charge corrections, 18 runs: 2 to 4 s each on 4 vCPUs, summing to 43 s.", "Its runs, timed or not, include those on the perfect crystal, and the semilocal search for the defect's structures."]}}